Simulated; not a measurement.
{"formula": "SrAg2Sn2", "space_group": "P4/nmm", "property": "Bader charges", "method": {"name": "r²SCAN, with Bader's analysis of the density", "program": "our DFT code", "known_error": "In our tests on over 100 crystals, our DFT code's and VASP's mean charges of an element differed by 0.01 e in the median, and by about 0.3 e at most, in perchlorates, where our DFT code's match a calculation with all the electrons."}, "notes": ["Sites are numbered by element in the order of the structure's list, and are given only where an element's atoms differ by 0.05 e or more.", "A Bader charge is not an oxidation state: in a salt it's usually smaller, and in an alloy it also counts how the atoms share the space.", "Our own script averages the atoms' charges, and gives any maximum of the density on a bond between two like atoms of a non-metal or metalloid to those atoms.", "Electrons between the atoms, as in an electride, count as an atom's unless the density has a maximum there.", "The values leave out spin–orbit coupling."], "values": {"mean_charges_e": {"Sr": 1.43, "Ag": -0.54, "Sn": -0.17}, "charges_of_unlike_sites_e": {"Ag1": -0.45, "Ag2": -0.64, "Sn1": -0.08, "Sn2": -0.26}, "mean_basin_volumes_Å3": {"Sr": 21.0, "Ag": 24.7, "Sn": 28.6}}, "structure": {"origin_choice": 2, "cell": {"a": 4.671, "c": 11.689}, "sites": [["Sr", "2c", 0.25, 0.25, 0.2417], ["Ag", "2a", 0.75, 0.25, 0], ["Ag", "2c", 0.25, 0.25, 0.6389], ["Sn", "2b", 0.75, 0.25, 0.5], ["Sn", "2c", 0.25, 0.25, 0.8703]], "relaxed_in": "r²SCAN", "starting_structure": "a calculated one from the Open Quantum Materials Database"}, "ground_state": {"method": "r²SCAN", "program": "our DFT code", "energy_above_hull_meV_per_atom": 21, "magnetic_order": "none"}, "notes_on_the_results": {"notes": ["The remaining notes are on the crystal's structure and ground state.", "The crystal lies 21 meV per atom above another structure of this formula, a measured one (COD 7209363) in space group I4/mmm."]}, "run_times": {"this_property": ["Our DFT code, r²SCAN single point with Bader charges (10 atoms, 384 k-points): 42 s on 4 vCPUs (Intel Xeon)."]}}